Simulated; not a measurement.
{"material": "amorphous SiO₂/largely crystalline HfO₂ with an oxide layer of 75% Be and 25% Th", "family": "dipole layers between amorphous silica and largely crystalline hafnia", "design": {"dopant": "Be", "codopant": "Th", "share": 25}, "added_cations_1e14_per_cm2": {"Be": 5.44, "Th": 1.81}, "method": "Learned potentials made this structure. NEP89 quenched the two films, and PET-MAD relaxed them, and then, with every mass set to 25 u, melted the middle of the stack at 5000 K, held it at 3200 K for 4.5 ps, cooled it to 1400 K in 9 ps and then to 100 K, and relaxed it. r²SCAN at 500 eV (PAW, Γ point, dipole correction) then relaxed it for up to 12 steps, towards 0.12 eV/Å. Atoms tagged 0 stayed where the potentials put them, and those tagged 2 moved as one body. The undoped stacks' and crystalline oxides' values were calculated beforehand in the DFT code, with the same PAW files. A threshold shift is the vacuum step of a blank, which is the same stack with a layer of HfO₂, less this stack's.", "check_against_measurements": "This method missed its check: for six elements, differences between mean shifts were 0.32 V off, where 0.25 was allowed and predicting no change gives 0.44. That supports a large change's direction, and not its size. The other quantities are unchecked. No measured shift was compared for Be. No measured shift was compared for Th.", "limits": "There is no silicon channel, gate metal or fixed charge, and the layer was put at the interface by hand. The potentials have no explicit long-range electrostatics. PET-MAD's energies favour large dipoles more than r²SCAN's do, so it probably exaggerates differences between layers. The slab's free faces can set its gap. The melt's height is fixed by an assumed volume for each oxide, which the added thickness mostly repeats.", "note": "This is one small glass. Its step scatters from glass to glass by 0.6 to 1.2 V, depending on the layer, so only the mean of many is a prediction. A state's shares are as the DFT code divides it among the atoms, and another division would give other shares.", "zero_of_the_shifts": "The blank only adds HfO₂ to HfO₂, which should shift nothing, yet its vacuum step lies 0.26 ± 0.05 V from that of the stack with no layer, for an unknown cause. So the zero of these shifts is unsure by about that much, and those from the blank were mostly more negative than the measured ones. This layer's mean shift is negative from the blank and positive from the stack with no layer, so the calculation doesn't show which way it moves a threshold.", "threshold_shift_of_all_cells_V": {"mean": -0.109, "standard_error": 0.065, "cells": 127, "mean_from_the_stack_with_no_layer": 0.157}, "r2SCAN": {"vacuum_step_hafnia_less_silica_eV": -1.258, "slab_gap_eV": 3.89, "highest_filled_state_shares": {"O": 0.93, "Si": 0.01, "Hf": 0.06, "Be": 0.01, "Th": 0.0}, "lowest_empty_state_shares": {"O": 0.4, "Si": 0.0, "Hf": 0.6, "Be": 0.0, "Th": 0.0}, "threshold_shift_V": -0.35, "largest_force_left_eV_per_angstrom": 0.111, "dopants": {"Be": {"effective_coordination_number": 3.35, "oxygen_bond_angstrom": 1.592, "share_of_its_oxygens_on_Si": 0.56, "share_of_its_oxygens_on_Hf": 0.5}, "Th": {"effective_coordination_number": 6.4, "oxygen_bond_angstrom": 2.36, "share_of_its_oxygens_on_Si": 0.23, "share_of_its_oxygens_on_Hf": 0.85}}, "Si_O_Si_bridges": 41, "oxygens_on_one_Si": 14, "O_O_bonds": 0}, "structure_from_the_learned_potentials": {"cell_angstrom": [10.5, 10.5, 28.0], "elements": "O O O Si O Si O Si O O O Si Si O Si O Si O O Si O O O Si Si O O O Si Si O Si O Si O Si O Si O Si O O Si O Si O O O O Si O O O O O O O O O O Si O Si O Si O O O O O Si O Hf Hf O Hf O O O O O O Hf O Hf Hf O Hf O Hf O O O O O Hf Hf Hf O O Hf O Hf O O O O Hf Hf O O O Hf O O O Hf O O Hf O O O Hf O O O O O O Hf O Hf O O O Hf O O Hf O O Hf O O O Be Th Be Be O O Be O Be Th Be O O O O O", "tags": "111010011010001111101001000000111001010101100100101101010011110010001110222112122122121111221112111212121121212122121122212221212111212212121221111111111111111111", "positions_angstrom": [[2.635, 5.597, 10.001], [5.335, 1.891, 12.556], [4.615, 0.587, 9.978], [3.048, 6.274, 8.547], [5.719, 6.71, 10.458], [3.704, 4.766, 6.081], [3.866, 1.414, 7.592], [4.906, 0.677, 11.567], [0.592, 8.422, 12.323], [5.513, 8.206, 5.467], [10.347, 9.022, 9.747], [8.765, 9.824, 6.399], [5.03, 0.634, 8.409], [2.208, 0.648, 5.643], [9.268, 6.021, 12.402], [3.586, 7.931, 11.565], [5.729, 7.599, 9.088], [3.678, 10.379, 12.268], [8.16, 0.87, 9.892], [8.962, 6.721, 6.591], [6.052, 7.92, 12.745], [8.94, 5.704, 7.87], [10.147, 10.12, 5.555], [4.928, 7.112, 11.869], [7.987, 1.631, 8.386], [7.657, 6.452, 5.62], [0.04, 3.918, 9.028], [5.44, 9.821, 7.517], [5.764, 9.775, 5.91], [8.961, 4.293, 8.667], [4.651, 3.663, 14.938], [7.511, 10.009, 10.555], [0.428, 1.191, 9.522], [3.611, 1.467, 5.991], [2.461, 5.691, 5.478], [7.006, 7.474, 13.977], [8.666, 0.412, 7.589], [7.898, 3.548, 11.605], [1.766, 6.825, 7.725], [0.957, 10.1, 9.254], [6.324, 6.992, 7.664], [8.091, 3.912, 9.998], [2.552, 4.091, 10.589], [6.371, 1.542, 8.459], [6.106, 6.777, 6.059], [6.899, 0.631, 14.431], [8.414, 3.063, 7.737], [5.112, 5.533, 5.655], [2.27, 9.852, 10.078], [1.471, 6.856, 6.116], [6.655, 8.935, 9.596], [6.42, 0.007, 11.709], [4.819, 0.511, 5.315], [3.617, 3.582, 11.609], [8.879, 8.308, 6.996], [8.616, 9.359, 11.528], [3.632, 4.993, 7.702], [3.628, 3.132, 5.669], [0.31, 5.819, 12.867], [1.056, 3.543, 11.312], [8.019, 10.104, 15.114], [7.988, 8.708, 14.365], [1.202, 9.896, 6.061], [1.726, 8.403, 5.582], [9.935, 8.453, 11.207], [1.096, 9.805, 7.666], [4.09, 7.516, 8.745], [7.354, 10.024, 5.583], [6.578, 4.333, 11.991], [2.384, 2.998, 9.386], [0.835, 2.719, 9.767], [10.402, 6.494, 5.849], [4.375, 9.56, 22.251], [9.632, 9.555, 22.263], [5.522, 0.807, 22.685], [3.258, 9.528, 18.542], [1.921, 0.79, 19.047], [0.596, 2.555, 20.867], [6.092, 6.978, 15.22], [5.848, 6.059, 20.866], [5.518, 4.31, 22.68], [4.448, 7.876, 18.815], [4.371, 6.057, 22.251], [8.378, 2.556, 20.68], [3.27, 6.144, 18.603], [1.713, 0.807, 21.149], [4.602, 3.002, 17.311], [5.895, 7.631, 17.299], [1.905, 7.77, 19.046], [8.712, 6.221, 18.548], [0.599, 9.557, 20.868], [8.373, 6.059, 20.68], [4.66, 9.169, 16.694], [7.729, 4.328, 18.809], [2.251, 3.145, 16.592], [1.708, 7.806, 21.145], [4.941, 3.986, 12.966], [2.96, 2.408, 18.522], [9.683, 8.137, 18.289], [3.082, 0.812, 22.624], [1.596, 7.254, 13.782], [0.275, 7.802, 22.678], [0.808, 7.689, 17.157], [5.518, 7.808, 22.682], [7.434, 9.729, 16.671], [7.403, 2.25, 16.787], [8.336, 0.808, 22.642], [0.962, 4.581, 16.026], [4.373, 2.557, 22.253], [0.102, 3.54, 14.3], [3.121, 6.054, 20.662], [7.603, 3.787, 14.68], [1.709, 4.305, 21.146], [3.127, 9.568, 20.663], [3.767, 0.388, 15.062], [5.853, 9.56, 20.872], [8.555, 2.374, 18.44], [9.278, 6.934, 11.074], [3.078, 4.308, 22.619], [9.63, 2.553, 22.263], [0.593, 6.054, 20.863], [9.805, 3.166, 16.838], [8.333, 7.808, 22.636], [6.963, 4.308, 21.162], [0.275, 4.304, 22.681], [8.023, 2.133, 12.363], [3.126, 2.555, 20.662], [2.175, 6.174, 16.986], [3.079, 7.809, 22.614], [7.161, 0.838, 19.036], [8.446, 9.747, 18.571], [7.582, 6.354, 17.004], [9.627, 6.053, 22.262], [10.284, 5.739, 17.423], [8.332, 4.306, 22.636], [8.382, 9.565, 20.681], [9.047, 2.518, 15.11], [0.279, 0.804, 22.683], [2.016, 5.445, 14.605], [6.968, 0.808, 21.166], [0.395, 7.65, 15.241], [5.852, 2.558, 20.872], [6.963, 7.808, 21.163], [2.315, 4.3, 19.061], [4.304, 0.748, 18.362], [4.466, 5.877, 12.787], [0.243, 4.179, 12.82], [5.484, 0.876, 16.445], [6.852, 1.23, 12.889], [3.262, 9.398, 15.745], [2.13, 9.264, 16.89], [8.123, 6.391, 13.459], [3.69, 3.382, 16.078], [9.338, 0.498, 15.173], [2.999, 9.275, 11.236], [6.464, 4.465, 16.369], [3.474, 10.059, 13.788], [9.19, 4.386, 12.17], [7.178, 7.889, 18.975], [9.67, 0.729, 18.411], [4.967, 5.824, 17.524], [2.955, 8.699, 14.333]]}, "structure_after_r2SCAN": {"cell_angstrom": [10.5, 10.5, 28.0], "elements": "O O O Si O Si O Si O O O Si Si O Si O Si O O Si O O O Si Si O O O Si Si O Si O Si O Si O Si O Si O O Si O Si O O O O Si O O O O O O O O O O Si O Si O Si O O O O O Si O Hf Hf O Hf O O O O O O Hf O Hf Hf O Hf O Hf O O O O O Hf Hf Hf O O Hf O Hf O O O O Hf Hf O O O Hf O O O Hf O O Hf O O O Hf O O O O O O Hf O Hf O O O Hf O O Hf O O Hf O O O Be Th Be Be O O Be O Be Th Be O O O O O", "tags": "111010011010001111101001000000111001010101100100101101010011110010001110222112122122121111221112111212121121212122121122212221212111212212121221111111111111111111", "positions_angstrom": [[2.649, 5.639, 10.006], [5.529, 2.033, 12.485], [4.665, 0.641, 9.982], [3.048, 6.274, 8.547], [5.766, 6.74, 10.432], [3.704, 4.766, 6.081], [3.866, 1.414, 7.592], [5.036, 0.807, 11.545], [0.768, 8.526, 12.249], [5.513, 8.206, 5.467], [10.423, 9.121, 9.726], [8.765, 9.824, 6.399], [5.03, 0.634, 8.409], [2.208, 0.648, 5.643], [9.58, 6.108, 12.325], [3.738, 8.095, 11.6], [5.735, 7.626, 9.067], [3.761, 10.576, 12.227], [8.201, 0.885, 9.878], [8.962, 6.721, 6.591], [6.29, 7.981, 12.657], [8.94, 5.704, 7.87], [10.147, 10.12, 5.555], [5.077, 7.233, 11.855], [7.987, 1.631, 8.386], [7.657, 6.452, 5.62], [0.04, 3.918, 9.028], [5.44, 9.821, 7.517], [5.764, 9.775, 5.91], [8.961, 4.293, 8.667], [5.113, 3.822, 14.856], [7.572, 10.011, 10.532], [0.516, 1.238, 9.511], [3.611, 1.467, 5.991], [2.461, 5.691, 5.478], [7.322, 7.617, 13.854], [8.666, 0.412, 7.589], [8.062, 3.702, 11.625], [1.766, 6.825, 7.725], [1.046, 10.161, 9.237], [6.324, 6.992, 7.664], [8.09, 4.019, 10.006], [2.669, 4.105, 10.517], [6.371, 1.542, 8.459], [6.106, 6.777, 6.059], [7.218, 0.768, 14.316], [8.414, 3.063, 7.737], [5.112, 5.533, 5.655], [2.385, 9.903, 10.012], [1.471, 6.856, 6.116], [6.666, 8.966, 9.584], [6.514, 0.07, 11.691], [4.819, 0.511, 5.315], [3.823, 3.653, 11.458], [8.879, 8.308, 6.996], [8.689, 9.353, 11.486], [3.632, 4.993, 7.702], [3.628, 3.132, 5.669], [0.63, 5.898, 12.75], [1.222, 3.538, 11.27], [8.381, 10.264, 14.955], [8.285, 8.875, 14.202], [1.202, 9.896, 6.061], [1.726, 8.403, 5.582], [10.069, 8.527, 11.174], [1.096, 9.805, 7.666], [4.09, 7.516, 8.745], [7.354, 10.024, 5.583], [6.791, 4.522, 12.131], [2.447, 3.062, 9.281], [0.918, 2.764, 9.726], [10.402, 6.494, 5.849], [4.963, 9.818, 22.115], [10.22, 9.813, 22.127], [6.11, 1.064, 22.549], [3.748, 9.763, 18.405], [2.446, 1.039, 18.919], [1.184, 2.812, 20.73], [6.461, 7.123, 15.131], [6.436, 6.316, 20.73], [6.106, 4.567, 22.544], [4.977, 8.13, 18.688], [4.959, 6.314, 22.114], [8.966, 2.813, 20.544], [3.789, 6.381, 18.458], [2.301, 1.064, 21.012], [5.114, 3.253, 17.224], [6.398, 7.888, 17.194], [2.441, 7.997, 18.904], [9.229, 6.478, 18.401], [1.187, 9.814, 20.732], [8.961, 6.316, 20.543], [5.119, 9.392, 16.554], [8.25, 4.581, 18.67], [2.741, 3.385, 16.491], [2.296, 8.063, 21.008], [5.07, 4.131, 12.886], [3.483, 2.656, 18.408], [10.207, 8.378, 18.117], [3.67, 1.069, 22.488], [1.995, 7.369, 13.592], [0.863, 8.059, 22.542], [1.325, 7.893, 16.991], [6.106, 8.065, 22.546], [7.869, 9.924, 16.538], [7.875, 2.467, 16.656], [8.924, 1.065, 22.506], [1.414, 4.775, 15.905], [4.961, 2.814, 22.117], [0.54, 3.654, 14.188], [3.709, 6.311, 20.526], [8.165, 4.012, 14.602], [2.297, 4.562, 21.01], [3.715, 9.825, 20.527], [4.136, 0.574, 14.958], [6.441, 9.817, 20.735], [9.05, 2.61, 18.313], [9.518, 6.983, 10.979], [3.666, 4.566, 22.483], [10.218, 2.81, 22.127], [1.181, 6.312, 20.727], [10.295, 3.384, 16.738], [8.921, 8.065, 22.5], [7.551, 4.565, 21.026], [0.863, 4.561, 22.545], [8.195, 2.246, 12.263], [3.714, 2.812, 20.526], [2.697, 6.379, 16.83], [3.667, 8.066, 22.478], [7.706, 1.074, 18.916], [8.974, 9.986, 18.423], [8.096, 6.621, 16.854], [10.215, 6.311, 22.126], [10.796, 5.946, 17.313], [8.92, 4.564, 22.5], [8.97, 9.822, 20.544], [9.505, 2.674, 15.051], [0.867, 1.062, 22.547], [2.433, 5.582, 14.433], [7.556, 1.066, 21.03], [0.843, 7.751, 15.103], [6.44, 2.815, 20.736], [7.551, 8.066, 21.027], [2.842, 4.553, 18.938], [4.812, 0.974, 18.236], [4.557, 6.019, 12.764], [0.527, 4.259, 12.72], [5.9, 1.104, 16.292], [7.048, 1.354, 12.797], [3.709, 9.583, 15.64], [2.587, 9.496, 16.776], [8.459, 6.545, 13.38], [4.178, 3.639, 16.03], [9.711, 0.636, 14.958], [3.124, 9.432, 11.212], [6.972, 4.733, 16.23], [3.687, 10.252, 13.739], [9.429, 4.484, 12.085], [7.717, 8.142, 18.85], [10.177, 0.97, 18.207], [5.507, 6.054, 17.44], [3.288, 8.862, 14.268]]}, "run_times": ["melt and quench of 2 cells with the learned potential PET-MAD, 64 runs (162 atoms): 2,350 to 7,315 s each on 4 vCPUs (AMD EPYC, Intel Xeon).", "r²SCAN relaxation, 128 runs (162 atoms): 141 to 1,270 s each on 16 vCPUs (AMD EPYC, Intel Xeon).", "HSE06 single point, 4 runs (162 atoms): 645 to 1,052 s each on 16 vCPUs (AMD EPYC, Intel Xeon)."]}